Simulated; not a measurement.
{"formula": "Mn2CoAl3", "space_group": "P4/mmm", "property": "surface energy and work function", "of": {"face": "(0 0 1)", "terminations": ["Al, with Mn at 1.79 Å, Al at 3.56 Å and Co at 4.98 Å beneath it as cut", "Mn, with Al at 1.77 Å and Co at 3.19 Å beneath it as cut"]}, "method": {"name": "r²SCAN on a slab", "program": "dft", "known_error": "In our r²SCAN tests on four faces of Fe and Ni, work functions were 0.25 to 1.0 eV too low, and Fe's mean surface energy matched measurement; other magnets' are untested."}, "notes": ["The slab was started in the crystal's magnetic order, and no other was tried at the face.", "The surface stress is rough: in our test on one face of a metal, it went from 0.8 to 1.9 N/m with the mesh and the thickness.", "The moments are sizes, for each element's outermost atoms, however deep those lie. Each is within a sphere whose radius is about 0.4 of its atom's shortest bond, so a change in that bond at the face changes the value by that alone.", "The cut breaks 51.1 Mn–Al (2.67 Å) bonds per nm², for the two new faces together.", "The slab's two sides differ, so its energy and stress are their means, and any pair of numbers is in the order of the terminations.", "The slab is bare and stoichiometric. A learned potential (PET-OMat) chose its cut and starting positions, from which r²SCAN relaxed it, with its middle held. A reconstruction may have been missed, and no other thickness was tried.", "The remaining notes are on the crystal's structure and ground state.", "r²SCAN puts the magnetic metals Cr, Fe and Co too low in energy beside many of their compounds, so one that has been made can seem unstable, most of all where that element is among its competing phases.", "r²SCAN can give a metal moments that are too large, or that the real one lacks, and can choose the wrong order.", "r²SCAN's large moments on Mn made several metals' volumes over 5% too large in our tests."], "structure": {"cell": {"a": 2.798, "c": 9.961}, "sites": [["Mn", "2g", 0, 0, 0.3206], ["Co", "1a", 0, 0, 0], ["Al", "1d", 0.5, 0.5, 0.5], ["Al", "2h", 0.5, 0.5, 0.1431]], "relaxed_in": "r²SCAN", "starting_structure": "a calculated one from the Alexandria database", "slab": {"atoms": 12, "thickness_A": 19.9, "surface_cell": {"a": 2.8, "b": 2.8, "gamma": 90.0}}}, "values": {"mean_surface_energy_J_per_m2": 1.89, "work_function_eV": [4.19, 3.59], "mean_tensile_surface_stress_averaged_over_directions_N_per_m": -0.3, "outer_atoms_move_out_from_slab_middle_A": [{"Al": -0.14}, {"Mn": 0.0}], "moment_within_spheres_of_topmost_atoms_μB": [{"Mn": 2.94, "Co": 0.42}, {"Mn": 3.78, "Co": 0.47}], "their_moment_within_spheres_in_the_crystal_μB": [{"Mn": 3.11, "Co": 0.45}, {"Mn": 3.11, "Co": 0.45}]}, "ground_state": {"method": "r²SCAN", "program": "dft", "energy_above_hull_meV_per_atom": 14, "magnetic_order": "antiferromagnetic"}, "notes_on_the_results": {"notes": ["Another cut of this face gives 1.95 J/m², as the mean of its two sides."]}, "run_times": {"this_property": ["The learned potential PET-OMat, first guess at the structure, which DFT may not use (12 atoms): 7 s on 4 vCPUs (AMD EPYC).", "The learned potential PET-OMat, screening and relaxations of candidate slabs, 4 runs: from 39 s (at most 96 atoms, 1 face) to 4.6 min (at most 96 atoms, 11 faces) on 16 vCPUs (AMD EPYC), summing to 8.1 min.", "r²SCAN relaxation in a fixed cell, 6 runs (spin-polarised, cell with vacuum): from 14 s (12 atoms, 169 k-points, 4 steps) to 3.6 min (48 atoms, 26 k-points, 5 steps) on 16 vCPUs (AMD EPYC), summing to 8.4 min.", "r²SCAN single point, 9 runs (spin-polarised): from 20 s (12 atoms, 1,600 k-points) to 2.6 min (12 atoms, 1,860 k-points) on 16 vCPUs (AMD EPYC), summing to 13 min.", "Together these used 7.8 vCPU-hours.", "These runs were for 6 cuts of its faces together."]}}